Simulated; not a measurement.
{"conductor": "Ti (hcp)", "space_group": "P6_3/mmc (194)", "shape": "a free-standing (10-11) film with both faces ending in Ti that, as cut, lies 0.37 Å above the next layer", "atoms_in_the_bare_cut's_repeat": "Ti4", "nominal_thickness_nm_at_r²SCAN's_lattice": 0.45, "series": ["The (10-11) films of Ti (hcp) with both faces ending in Ti that, as cut, lies 0.37 Å above the next layer"], "about": "The ballistic conductance counts the channels that are open along the current, with the atoms at rest. It's the most that this perfect periodic structure could pass, with ideal contacts, and isn't a resistivity: a real line conducts far less once it's longer than a mean free path, and roughness can scatter its surface's states most.", "method": "Plane-wave PAW DFT in VASP, in r²SCAN, PBEsol and RPBE, at 450 eV, with the datasets Ti_pv, about 15 Å of vacuum and no dipole correction. The structure is r²SCAN's, and in PBEsol and RPBE it's scaled evenly to that method's own bulk volume, without being relaxed again. The self-consistent run, which gives the work function, has a Gaussian smearing of 0.06 eV, and k-points that span 60 Å or more. In its fixed potential we took the bands and their slopes at 1040 k-points in r²SCAN, on a mesh that is 4 times as fine near the Fermi level. Our own script then continued each level linearly across its cell of that mesh, found the chemical potential at 300 K, and averaged the number of open channels over the electrons' energies. The bulk's values are calculated likewise, along the same direction. The nominal thickness is that of a layer that holds the conductor's atoms at the bulk's mean volume for an atom. The excess energy is at 0 K, over as much of the bulk crystal as its atoms make. 1 fΩ m² is 10⁻¹⁵ Ω m², and one quantum is 77.5 µS.", "structure_found_by": "It's a flat cut through the crystal. It keeps r²SCAN's bulk lattice along its plane, in the shortest repeat. PBEsol relaxed all its atoms, both as cut and from a shaken start with no symmetry. The shaken one ended 0.115 eV lower, and r²SCAN then relaxed that. Longer repeats and other packings weren't searched, so it needn't be the lowest form, and a real film might reconstruct or break up. r²SCAN's relaxation has 0.1 eV of smearing, and k-points that span 40 Å or more. With those it also tried a start with parallel moments and one with mixed signs, and larger moments where a start didn't settle. The cell is 0.024 eV lower with moments, so it was relaxed again with them, and the other methods start from those. Each method's final run also started from larger moments, whose state is taken, with no further relaxation, if it's over 3 meV lower. Another magnetic order may be lower still.", "tests": "Our sums gave free electrons' exact conductance within 1% in one, two and three dimensions, but they can miscount at a node or a small gap, usually upwards, unless the mesh there is very fine. Several metals' bulk conductances are within about 1% of those that a second code, our DFT code, gave by another method, and CoSi's and CuAl2's within 3%. A finer mesh moved most tested bulks' by at most about 1%. In seven films, of Cu, Ru, Mo, NiAl, MoP, CoSi and NbAs, a cutoff of 600 eV, 5 Å more vacuum, denser k-points or a finer mesh for the bands moved r²SCAN's conductance by at most 1.1%, its excess energy by 0.4% and its work function by 0.03 eV (0.7%). ", "lab_check": "The conductance hasn't been checked against measurements. The work functions missed our check, on 24 clean faces of ten elements, in films of 1.5 nm or more, against Derry, Kern and Worth's recommended values (as arXiv:1902.07811 quotes them). On average r²SCAN's were 0.28 eV (5.9%) off, PBEsol's 0.20 eV (4.2%) and RPBE's 0.41 eV (8.7%), mostly too low, where our mark was 5%. Their changes between faces were 38 to 43% off, against a mark of 35%, though about 89% had the right sign.", "doubts": ["Some of these results are doubtful; see the notes after them."], "results": {"r²SCAN": {"ballistic_conductance_along": {"[1-210]": {"in_quanta_of_2e2_over_h_per_nm_of_width": 0.3, "per_area_of_the_cross_section_per_fOhm_m2": 0.0521, "the_bulk's_per_fOhm_m2": 0.612, "over_the_bulk's": 0.0851, "quanta_with_the_chemical_potential_shifted_by_eV": {"-0.2": 1.2, "-0.1": 0.543, "+0.1": 0.632, "+0.2": 1.97}, "percent_in_the_up_spin": 50}, "[11-2-3]": {"in_quanta_of_2e2_over_h_per_nm_of_width": 0.596, "per_area_of_the_cross_section_per_fOhm_m2": 0.104, "the_bulk's_per_fOhm_m2": 0.668, "over_the_bulk's": 0.155, "quanta_with_the_chemical_potential_shifted_by_eV": {"-0.2": 1.87, "-0.1": 0.979, "+0.1": 1.18, "+0.2": 3.26}, "percent_in_the_up_spin": 50, "conductivity_over_the_bulk's_if_all_states_had_one_lifetime": 0.209}}, "density_of_states_at_the_chemical_potential_per_eV_and_atom_of_the_conductor": 0.0839, "the_bulk's_density_of_states": 0.801, "work_function_eV": 3.86, "excess_energy_eV_per_atom": 0.853, "excess_energy_per_nominal_surface_J_m2": 1.76, "moments_in_the_atoms'_spheres_muB": {"least": -0.93, "most": 0.94, "sum": 0.01}}, "PBEsol": {"lengths_scaled_by": 0.9885, "ballistic_conductance_along": {"[1-210]": {"in_quanta_of_2e2_over_h_per_nm_of_width": 1.49, "per_area_of_the_cross_section_per_fOhm_m2": 0.263, "the_bulk's_per_fOhm_m2": 0.653, "over_the_bulk's": 0.403, "quanta_with_the_chemical_potential_shifted_by_eV": {"-0.2": 2.07, "-0.1": 1.2, "+0.1": 3.04, "+0.2": 5.77}, "percent_in_the_up_spin": 50, "conductivity_over_the_bulk's_if_all_states_had_one_lifetime": 0.257}, "[11-2-3]": {"in_quanta_of_2e2_over_h_per_nm_of_width": 1.86, "per_area_of_the_cross_section_per_fOhm_m2": 0.327, "the_bulk's_per_fOhm_m2": 0.713, "over_the_bulk's": 0.458, "quanta_with_the_chemical_potential_shifted_by_eV": {"-0.2": 2.82, "-0.1": 1.59, "+0.1": 3.86, "+0.2": 7.7}, "percent_in_the_up_spin": 50, "conductivity_over_the_bulk's_if_all_states_had_one_lifetime": 0.414}}, "density_of_states_at_the_chemical_potential_per_eV_and_atom_of_the_conductor": 0.513, "the_bulk's_density_of_states": 0.924, "work_function_eV": 4.0, "excess_energy_eV_per_atom": 0.9, "excess_energy_per_nominal_surface_J_m2": 1.9, "moments_in_the_atoms'_spheres_muB": {"least": -0.51, "most": 0.51, "sum": 0.0}}, "RPBE": {"lengths_scaled_by": 1.0106, "ballistic_conductance_along": {"[1-210]": {"in_quanta_of_2e2_over_h_per_nm_of_width": 0.51, "per_area_of_the_cross_section_per_fOhm_m2": 0.0877, "the_bulk's_per_fOhm_m2": 0.62, "over_the_bulk's": 0.141, "quanta_with_the_chemical_potential_shifted_by_eV": {"-0.2": 1.74, "-0.1": 1.03, "+0.1": 1.37, "+0.2": 3.28}, "percent_in_the_up_spin": 50}, "[11-2-3]": {"in_quanta_of_2e2_over_h_per_nm_of_width": 0.791, "per_area_of_the_cross_section_per_fOhm_m2": 0.136, "the_bulk's_per_fOhm_m2": 0.67, "over_the_bulk's": 0.203, "quanta_with_the_chemical_potential_shifted_by_eV": {"-0.2": 2.51, "-0.1": 1.55, "+0.1": 1.85, "+0.2": 4.03}, "percent_in_the_up_spin": 50, "conductivity_over_the_bulk's_if_all_states_had_one_lifetime": 0.236}}, "density_of_states_at_the_chemical_potential_per_eV_and_atom_of_the_conductor": 0.194, "the_bulk's_density_of_states": 0.956, "work_function_eV": 3.78, "excess_energy_eV_per_atom": 0.778, "excess_energy_per_nominal_surface_J_m2": 1.57, "moments_in_the_atoms'_spheres_muB": {"least": -0.7, "most": 0.7, "sum": 0.0}}}, "agreement_on_the_conductance_per_area": {"[1-210]": {"range_across_methods_as_percent_of_their_mean": 157, "it_is": "below the bulk's in every method"}, "[11-2-3]": {"range_across_methods_as_percent_of_their_mean": 118, "it_is": "below the bulk's in every method"}}, "inside_the_film": {"about": "In r²SCAN. The shares of the conductance along [1-210] weigh each state by its projections on the atoms' spheres, which favour d orbitals.", "layers": 4, "spacings_of_the_top_layers_in_the_bulk_and_here_A": [[0.372, 0.002], [1.858, 1.991], [0.372, 0.001]], "percent_of_the_conductance_by_layer_from_the_top": [["Ti", 25.0], ["Ti", 25.0], ["Ti", 25.0], ["Ti", 25.0]]}, "structure_in_r²SCAN": {"repeat_A": [[2.9357, 0.0, 0.0], [1.4679, 5.2894, 0.0]], "currents'_directions": {"[1-210]": [1.0, 0.0, 0.0], "[11-2-3]": [0.267, -0.964, 0.0]}, "atoms_A": [["Ti", 3.392, 4.549, 7.746], ["Ti", 2.66, 1.903, 7.747], ["Ti", 4.729, 3.41, 9.738], ["Ti", 1.064, 0.764, 9.74]], "their_moments_muB": [0.93, 0.93, -0.93, -0.93]}, "notes_on_the_results": {"doubts": ["It has moments in r²SCAN, unlike the bulk in these runs. r²SCAN tends to overestimate a metal's moments, so they may be too large or spurious.", "In r²SCAN, PBEsol and RPBE the conductance changes by over half within 0.1 eV of the chemical potential, so a small error in the levels would move it much."]}, "run_times": ["r²SCAN relaxation of a bulk crystal, in VASP, 2 runs (2 atoms): 20 to 37 s each on 16 vCPUs (Intel Xeon).", "r²SCAN bands of a bulk crystal, in VASP (2 atoms): 178 s on 16 vCPUs (AMD EPYC).", "PBEsol relaxation of a bulk crystal, in VASP, 2 runs (2 atoms): 11 to 24 s each on 16 vCPUs (AMD EPYC, Intel Xeon).", "PBEsol bands of a bulk crystal, in VASP (2 atoms): 70 s on 16 vCPUs (AMD EPYC).", "RPBE relaxation of a bulk crystal, in VASP, 2 runs (2 atoms): 8 to 22 s each on 16 vCPUs (AMD EPYC, Intel Xeon).", "RPBE bands of a bulk crystal, in VASP (2 atoms): 111 s on 16 vCPUs (Intel Xeon).", "PBEsol relaxation of a film, in VASP, 2 runs (4 atoms): 92 to 356 s each on 16 vCPUs (AMD EPYC).", "r²SCAN relaxation of a film, in VASP, 2 runs (4 atoms): 306 to 1,249 s each on 16 vCPUs (AMD EPYC).", "r²SCAN single point of a film, in VASP, 4 runs (4 atoms): 548 to 3,203 s each on 16 vCPUs (AMD EPYC, Intel Xeon).", "r²SCAN relaxation of a film, in VASP, which ended unfinished, 4 runs (4 atoms): 887 to 7,665 s each on 16 vCPUs (AMD EPYC, Intel Xeon).", "r²SCAN bands of a film, in VASP (4 atoms): 3,923 s on 16 vCPUs (Intel Xeon).", "r²SCAN single point of a bulk crystal, in VASP (2 atoms): 299 s on 16 vCPUs (Intel Xeon).", "PBEsol bands of a film, in VASP (4 atoms): 1,807 s on 16 vCPUs (Intel Xeon).", "PBEsol single point of a film, in VASP (4 atoms): 181 s on 16 vCPUs (AMD EPYC).", "PBEsol single point of a bulk crystal, in VASP (2 atoms): 304 s on 16 vCPUs (AMD EPYC).", "RPBE bands of a film, in VASP (4 atoms): 1,185 s on 16 vCPUs (AMD EPYC).", "RPBE single point of a film, in VASP (4 atoms): 391 s on 16 vCPUs (AMD EPYC).", "RPBE single point of a bulk crystal, in VASP (2 atoms): 224 s on 16 vCPUs (AMD EPYC)."]}